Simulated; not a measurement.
{"formula": "Er2Cr2C3", "space_group": "C2/m", "property": "magnetic moments under pressure", "method": {"name": "r²SCAN, from cells of slightly less and more volume with the shape and atoms relaxed, at 0 K", "program": "our DFT code", "known_error": "In our tests of r²SCAN on three strongly magnetic metals, the net moment's fall with pressure was within 12% of the measured one in two of them, but three times too small in YFe₂, and in 29 crystals whose d ln m/d ln V was 1 or more, another meta-GGA found no magnetic order in half, and typically differed by a factor of two in the rest; none of those tests used our PAW files with 4f in the core."}, "notes": ["The remaining notes are on the crystal's structure and ground state.", "Er is calculated as trivalent, with its 4f electrons held in the core, so their moment and levels are left out. Its PAW file is pslibrary's, regenerated with an added f projector that was set by agreement with VASP.", "r²SCAN can give a metal moments that are too large, or that the real one lacks, and can choose the wrong order."], "values": {"log_moment_slope_with_log_volume": 4.7, "hydrostatic_bulk_modulus_GPa": 162}, "structure": {"cell": {"a": 10.386, "b": 3.353, "c": 5.48, "beta": 106.03}, "sites": [["Er", "4i", 0.393, 0, 0.6834], ["Cr", "4i", 0.1555, 0, 0.8871], ["C", "2a", 0, 0, 0], ["C", "4i", 0.2845, 0, 0.232]], "relaxed_in": "r²SCAN", "starting_structure": "a calculated one from the Materials Project"}, "ground_state": {"method": "r²SCAN", "program": "our DFT code", "energy_above_hull_meV_per_atom": 0, "magnetic_order_without_4f_moments": "antiferromagnetic"}, "notes_on_the_results": {"notes": ["With 2% less and more volume (steps of 0.02 in ln V), and the shape and atoms relaxed, in the same magnetic order, the pressure changes by +3.37 and −3.09 GPa, which is a bulk modulus of 162 GPa. Each 1% of volume changes a by 0.36%, b by 0.36% and c by 0.29%, and the angles too.", "The integral of the spin density's size, which is 0.32 μB per atom, changes by −9.41% when squeezed and by +9.40% when stretched, so d ln m/d ln V is 4.70."]}, "run_times": {"this_property": ["Our DFT code, r²SCAN relaxation in a fixed cell, 7 runs (14 atoms, 486 k-points, spin-polarised): from 31 s (2 steps) to 46 s (4 steps) on 16 vCPUs (AMD EPYC), summing to 4.6 min."]}}